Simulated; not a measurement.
{"defect": "a dangling bond on Si, backed by two Si and one O", "passivant": "P in place of the Si", "place": "0.6 Å into the Si from interface 2, the lower (001) face of Si under HfSiO₄", "stack": "HfSiO₄ on Si(001)", "series": ["one dangling bond's passivants (at H120, a dangling bond on Si, backed by two Si and one O) in a stack of HfSiO₄ on Si(001), by the passivant", "P in place of the Si on the dangling bonds in a stack of HfSiO₄ on Si(001)"], "model": "The clean cell has 234 atoms and is 10.9 × 10.9 Å in the plane. It repeats 17 Å of Si and 16 Å of amorphous HfSiO₄, with no vacuum. The cell is a periodic stack of 17 Å of Si(001), at its own r²SCAN lattice in the plane, and 16 Å of amorphous HfSiO₄, of about 5.5 g/cm³. The channel's two faces have 24 Si–O and 4 Si–H bonds, and 2 Si–Si between their own atoms. The film has just enough oxygen to close every shell. The learned potentials NEP89 and PET-MAD melted the film and cooled it over about 160 ps, with restraints that kept the faces' chosen bonds, the layers and a small dipole, and kept it from crystallising. It was chosen from several such quenches for a clean gap and a weak field in the channel, in r²SCAN. r²SCAN made and undid 24 defects in it, to let it settle, and relaxed its atoms and its period. A real interface has many local structures, and this is only one model.", "method": "Plane-wave PAW DFT in our DFT code, with waves that fade out about a cutoff of 510 eV and end at 561, the one k-point (¼, ¼, ¼) and 0.01 eV of Gaussian smearing. The meta-GGA r²SCAN and the screened hybrid HSE06 each relaxed all the atoms, at a fixed lattice. The learned potential PET-MAD, which knows no charge, relaxed 11 starts of the bare defect and 14 with the passivant, and proposed their forms. Rough neutral single points, and then the relaxed states' orbitals, suggested which charges could be stable with the Fermi level between about -1.6 and 2.6 eV on HSE06's scale below. No charge past ±4 was tried, nor past ±2 in a cell that differs from the clean one only by an O atom or an added H. r²SCAN relaxed the likeliest forms, and any that were built by rule, with the charge +1, 0 or −1 when bare and +2, +1 or 0 with the passivant. HSE06 relaxed the lowest of them, and further starts. Each charge's lowest state was then solved again with a free spin and a search for lower electronic states. A charge counts only if it stays at the defect, and its periodic images are removed by this study's own solution of Komsa and Pasquarello's model for layered dielectrics. The single points are only of the charges that HSE06 holds. So small a cell can't show a shallow level. A layer's band edges are calculated apart, in the same functional on a k-mesh, and lined up by the potential at its inner atoms. They are the bulk material's, and lack a thin layer's confinement, though a monolayer's are those of the lone sheet. A crystal's have r²SCAN's shift from spin–orbit coupling, which nothing else has, and a glass's lie in the tails of its bands. No energy has vibrations or temperature.", "known_errors": "Against 10 measured activation energies of H₂'s reaction with dangling bonds and of the H's loss, with zero-point terms, HSE06 was 0.35 eV off on average (16% of their size). That missed our marks, but beat predicting no change between like cases. The others' mean misses were: HISS 0.36 eV (17%), r²SCAN 0.39 eV (18%). At the Si and Ge of a channel, its barriers counted from H₂ in the gas were on average 0.33 eV too low (21%), and its energies to free an H atom 0.48 eV too high (18%). Some of the measured barriers count from H₂ dissolved in the oxide, which could move that first error by 0.1 eV (6%) either way. Those are all in Si, SiGe, SiC or SiO₂, and no other material's, passivant's or step's energy was checked. r²SCAN's anharmonic X–H stretches were on average 2.6% from 12 measured ones, some of them on free surfaces. That failed our check, as it did no better between like cases than predicting no change. Against 10 measured levels of dangling bonds at Si and SiC under SiO₂, HSE06 was 0.58 eV off on average (28% of the gap). That failed our check, as it did no better between like cases than predicting no change. On Si its +1/0 levels were on average 0.31 eV too low (28%), and its 0/−1 levels 0.13 eV too high (12%). On SiC those of a C adatom over a second-layer C, which may not be the measured centre, were 2.01 eV too high (62%). Against 46 measured levels of main-group defects in bulk crystals, placed in the middle of such stacks' channels, HSE06 gave a value for 43, and was 0.13 eV off on average (7% of the gap). That missed our marks, but beat predicting no change between like cases. Against 24 measured levels of transition metals placed likewise, HSE06 was 0.18 eV off on average (13% of the gap). That passed our check. Against 9 measured levels in insulators, which are less surely assigned, HSE06 gave a value for 7, and was 0.54 eV off on average (8% of the insulator's calculated gap), mostly too low. That missed our marks, but beat predicting no change between like cases. Against 36 measured valence offsets at insulators, HSE06 was 0.73 eV off on average (36% of their size), mostly too low. That missed our marks, but beat predicting no change between like cases. HSE06's isotropic hyperfine couplings were a median of 22% from 9 measured ones. That missed our marks, but beat predicting no change between like cases. A 4×4 k-mesh moved r²SCAN's formation energies of seven defects by up to 0.03 eV (about 1%) in a stack on Si that is 12 Å wide, and a Si vacancy's by 0.18 eV (about 5%) in one of 11 Å. The search for forms had one round unless the method says two, and it can miss a lower one, above all in a glass. After one round, a harder search put some charge over 0.1 eV lower in r²SCAN in 18 of 70 random defects, by 0.55 eV on average (19% of those formation energies) and up to 1.3. After two, a third round did so in 8 of 50 others, by 0.47 eV on average (23% of those formation energies) and up to 1.0. A state with fewer than two unpaired electrons had our DFT code's light search for lower electronic states, and its standard one lowered none of 180 such states. In 139 defects, VASP's r²SCAN levels on the same structures differed by 0.02 eV on average (0.8% of the first layer's HSE06 gap). In 73 cases drawn at random, a wider search from another seed found a passivated form over 0.1 eV lower in r²SCAN for 21, by up to 3.44 eV (74% of its binding energy). In 69 cases, VASP's r²SCAN binding energy on the same structures differed by 0.03 eV on average (0.5%).", "notes": ["Bare: In r²SCAN charge −1 lies 1.27 eV lower, by its relaxation alone, once the defect has moved to a site nearby, which isn't counted here.", "Bare: At a level outside the gap of Si, one of the two charges would in time give its carrier to those bands. It stays at the defect here, since this thin cell's gap is wider or its own atoms hold it.", "With the passivant: Other charges were tried only in r²SCAN, which gave none that HSE06 took up. This cell can't show a shallow level."], "conventions": "Edges, levels and orbitals count from each functional's own valence edge of Si, where that layer comes nearest to the bare defect. A built-in field makes that edge vary with depth, which moves any energy that changes the charge. A binding energy is what it takes to remove the passivant, and a reaction energy is negative where passivation gives energy off. A solid element has its r²SCAN structure, a dense k-mesh, and no spin unless it's Cr, Mn, Fe, Co or Ni. An energy at an edge or at mid-gap has the Fermi level there in Si, and each defect in its lowest held charge. Atoms keep their numbers in the clean stack, added ones follow those, and z runs across the layers. Each near atom is at its periodic image nearest the defect, so a bond may cross the cell's edge. An IAO charge is an atom's charge in our DFT code's intrinsic atomic orbitals.", "band_edges_eV": {"HSE06": {"Si": {"valence": 0.0, "conduction": 1.13}, "amorphous HfSiO₄": {"valence": -3.33, "conduction": 2.57}}, "HISS": {"Si": {"valence": 0.0, "conduction": 1.41}, "amorphous HfSiO₄": {"valence": -3.78, "conduction": 2.96}}, "TASK": {"Si": {"valence": 0.0, "conduction": 1.0}, "amorphous HfSiO₄": {"valence": -3.08, "conduction": 2.63}}, "r²SCAN": {"Si": {"valence": 0.0, "conduction": 0.76}, "amorphous HfSiO₄": {"valence": -2.79, "conduction": 1.96}}, "G₀W₀ from HSE06, in the bulk crystal, on HSE06's scale, with no like correction to the defect's levels": {"known_error": "G₀W₀'s edges aren't shown to be better than the hybrids'. It has no vertex terms or vibrations, its gap of Si is 1.41 eV, or 26% over the 1.12 measured at room temperature, and a start from r²SCAN made seven crystals' gaps 6 to 15% narrower.", "Si": {"valence": -0.55, "conduction": 0.86}}}, "reaction_energy_at_mid-gap_eV": {"exchanging atoms with black P and Si": {"HSE06": -0.44, "HISS": -0.44, "r²SCAN": -0.34}}, "effect on the gap of Si": {"bare, it has a deep level in the gap; with the passivant, it is neutral across the gap": ["HSE06", "HISS", "r²SCAN"]}, "lowest_held_charges_as_the_Fermi_level_rises_through_that_gap": {"bare": {"HSE06": ["+1", "0"], "HISS": ["+1", "0"], "TASK": ["+1", "0"], "r²SCAN": ["+1", "0"]}, "passivated": {"HSE06": ["0"], "HISS": ["0"], "r²SCAN": ["0"]}}, "charge_transition_levels_eV": {"bare": {"+1/0": {"HSE06": 0.37, "HISS": 0.48, "TASK": 0.12, "r²SCAN": 0.09}, "0/−1": {"HSE06": 1.14, "HISS": 1.45, "TASK": 1.12, "r²SCAN": 0.89}}, "passivated": "No deep level was found."}, "agreement_of_the_functionals": {"all_give_the_reaction_with_the_elements_one_sign": true, "all_give_one_effect_on_the_gap": true}, "bare_at_mid-gap_in_HSE06": [{"charge": "0", "net_spin_moment_mu_B": 1, "atoms": [{"atom": "Si2", "bonds_angstrom": {"O117": 1.652, "Si9": 2.321, "Si10": 2.326}, "bond_angles_degrees": [105.7, 106.3, 115.7], "iao_charge": 0.51, "iao_charge_in_the_clean_stack": 0.67}], "largest_move_of_a_host_atom_angstrom": {"within 5 Å": 0.26, "beyond": 0.12}, "hirshfeld_spins": {"Si2": 0.55}, "hyperfine_couplings_MHz": [{"atom": "Si2", "isotope": "Si-29", "isotropic": -427.2, "principal_values": [-559.9, -362.3, -359.4]}, {"atom": "Si10", "isotope": "Si-29", "isotropic": -40.1, "principal_values": [-53.1, -34.9, -32.3]}, {"atom": "Si9", "isotope": "Si-29", "isotropic": -35.3, "principal_values": [-48.6, -29.6, -27.7]}, {"atom": "O117", "isotope": "O-17", "isotropic": -30.6, "principal_values": [-44.6, -24.0, -23.3]}], "localised_orbitals": [{"eV": -0.06, "spin": "up", "filling": 1.0, "share_on_the_near_atoms": 0.77, "largest_shares": {"Si2": 0.39, "Si9": 0.08, "Si10": 0.07}}], "included_correction_for_periodic_images_eV": 0.0}], "passivated_in_HSE06": [{"charge": "0", "net_spin_moment_mu_B": 0, "atoms": [{"atom": "P235", "bonds_angstrom": {"O117": 1.646, "Si10": 2.283, "Si9": 2.286}, "bond_angles_degrees": [100.6, 101.3, 108.7], "iao_charge": 0.34}], "new_bonds_angstrom": {"Si9–P235": 2.29, "Si10–P235": 2.28, "O117–P235": 1.65}, "largest_move_of_a_host_atom_angstrom": {"within 5 Å": 0.12, "beyond": 0.04}, "included_correction_for_periodic_images_eV": 0.0, "near_atoms_angstrom": {"P235": [0.0, 0.0, 0.0], "O117": [-1.12, 1.1, -0.49], "Si10": [1.39, 1.3, 1.26], "Si9": [-1.27, -1.29, 1.4], "Si3": [-2.07, 2.41, -0.13], "O210": [0.48, -2.13, -2.62], "O148": [1.34, 0.48, -3.39], "Si1": [-2.87, -2.41, 0.09], "Si21": [2.81, -0.11, 2.5], "Si17": [-2.67, 0.08, 2.67], "Si18": [0.11, -2.77, 2.58], "Si20": [0.13, 2.63, 2.76], "O119": [-2.11, -2.95, -1.22], "Si7": [2.43, 2.94, -0.18], "Si228": [1.22, -1.14, -3.66], "O121": [-1.95, 3.2, -1.55], "O125": [2.89, 2.54, -1.7]}}], "charges_tried_and_not_held_with_the_passivant": {"r²SCAN": {"+2": "a hole lay in the stack's own filled states, wholly or in part", "+1": "a hole lay in the stack's own filled states, wholly or in part"}}, "run_times": ["r²SCAN relaxation in our DFT code, 11 runs (233 to 234 atoms): 97 to 371 s each on 16 vCPUs (AMD EPYC, Intel Xeon).", "search of the defect's forms with the learned potential PET-MAD, 2 runs (233 atoms): 235 to 333 s each on 16 vCPUs (AMD EPYC).", "r²SCAN single point with a search for lower states in our DFT code, 4 runs (233 to 234 atoms): 191 to 677 s each on 16 vCPUs (AMD EPYC, Intel Xeon).", "r²SCAN rough single points on the proposed forms in our DFT code, 3 runs (233 atoms): 49 to 223 s each on 16 vCPUs (AMD EPYC, Intel Xeon).", "HSE06 relaxation in our DFT code (234 atoms): 419 s on 16 vCPUs (AMD EPYC).", "HSE06 single point with a search for lower states in our DFT code, 4 runs (233 to 234 atoms): 40 to 49 s each on one H200.", "HSE06 relaxation in our DFT code, 3 runs (233 atoms): 18 to 22 s each on one H200.", "HISS single point with a search for lower states in our DFT code, 3 runs (233 atoms): 57 to 66 s each on one H200.", "HISS single point with a search for lower states in our DFT code, 2 runs (233 to 234 atoms): 67 to 94 s each on one H100.", "TASK single point with a search for lower states in our DFT code, 4 runs (233 to 234 atoms): 207 to 873 s each on 16 vCPUs (AMD EPYC, Intel Xeon).", "r²SCAN relaxation in our DFT code, 5 runs (233 atoms): 12 to 25 s each on one H100.", "r²SCAN single point with a search for lower states in our DFT code (233 atoms): 16 s on one H100.", "HSE06 relaxation in our DFT code (233 atoms): 18 s on one H100.", "HSE06 single point with a search for lower states in our DFT code (233 atoms): 49 s on one H100."]}